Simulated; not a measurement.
{"material": "amorphous Hf₂Si₂O₅N₂", "defect": "Ga in place of Si", "method": "These results are calculated by density functional theory, in the hybrid HSE06 unless a key names another functional. The film is modelled by 6 periodic cells, with no surface, which were chosen from 12 for a low energy, a wide gap and few dangling bonds. First the learned potential PET-MAD-S 1.6 quenched them from the melt at about 70 K/ps, with springs to keep hot anions from pairing. r²SCAN then aged each by keeping whichever of over 100 local disturbances lowered it, and r²SCAN+rVV10 relaxed it to zero stress. Plain r²SCAN then relaxed its atoms once more. Each site is a random Si atom of a cell. The film only relaxes about the defect, and isn't melted or annealed with it, so an impurity that was there during growth may be bonded otherwise. Our plane-wave PAW DFT code relaxed each charge at fixed volume and spin, first in r²SCAN (500 eV) from distorted starts and from the neighbouring charges' structures, and then in HSE06 (450 eV) from the best of those, at Γ. Spin–orbit coupling and zero-point motion are left out. Charged cells have Kumagai and Oba's correction, and vertical levels that of Gake et al., both in our own code, with the film's dielectric constants from perturbation theory in r²SCAN, at Γ in one to three of its cells.", "known_error": "In our tests, mostly on vacancies, H and main-group guests in oxides and nitrides, a site's thermodynamic level in HSE06 moved by 0.05 eV in VASP at the same structures (root mean square), by 0.2 in a cell four times as large, and by 0.2 with 60% more starts, which moved a mean of six sites by 0.1. Most hardly moved, and a few by 1 eV or more. Those starts moved HSE06's vertical levels by 0.4 eV, and formation energies in both HSE06 and r²SCAN by 0.2, apart from two sites in Si₃N₄. Where we compared them, HSE06's gaps of such cells lay from about 1.5 eV under measured ones (SiO₂ and AlN) to about 1 over (Nb₂O₅), so whether a level near an edge is in a real film's gap isn't settled.", "check_against_measurements": "We found no measured level of an identified defect in an amorphous nitride. In HSE06, eleven vertical levels in amorphous oxides were 0.9 eV from measured absorption, photoemission and detrapping energies (root mean square), which misses our bar of 0.6, though an absorption also has the attraction that these leave out. The error in a change was 1.2 eV, against 2.1 for predicting none. HSE06's thermodynamic levels in two silicate glasses failed against redox potentials in melts: under 80% of pairs were in order, and changes were worse than predicting none. A melt compensates each charge and these cells don't, and the errors follow the defect's charge, by about 1 eV for each unit.", "warnings": [], "definitions": "A level is the Fermi level at which two relaxed charges are equal in energy, whatever barrier lies between them. A vertical level keeps the atoms of its first charge, and has no attraction between electron and hole. Each method's edges are its own highest filled and lowest empty levels of the same cell with nothing added. They can be tail states, and they and the film's own traps can lie on the miscoordinated atoms that a fast quench leaves. U is the level at which a charge gains an electron less that at which it loses one. It is given only at sites where every carrier is on or beside the defect, and the spin on the Ga changes in both steps with no bond between anions made or broken, so its mean needn't be the difference of the mean levels. A carrier counts as spread if under about half of it lies in a sphere of 15 atoms' volume. So small a cell can't hold a shallow, hydrogen-like state. A state with no unpaired electron is spin-restricted. Each method has its own state of each charge, which is the lowest that it found, except that one with a spread carrier has to be 0.7 eV lower to count, and one with a carrier trapped elsewhere 0.5 eV. Charges that weren't tried can be lower, as the film itself can trap further carriers. A bond is any contact within 0.45 Å of the covalent radii's sum that no third atom bridges at over 80°. Formation energies have the Fermi level at the method's own valence edge, and exchange atoms with α-Ga and Si. They leave out what the glass itself gained, where undoing the defect shows a gain. If the Ga held all the change, its formal valence would be the charge plus 4. An atom's spin or share is that in its Voronoi cell.", "charges_tried": ["0", "−1", "−2", "−3"], "site": "3 of 6", "place_angstrom": [6.37, 1.56, 6.84], "bonds_of_the_Si_that_was_there_in_r2scan": "O at 1.62, O at 1.63, O at 1.66, N at 1.74 Å", "the_host_cells_atoms_by_number_of_bonds_in_r2scan": {"Hf": {"5": 3, "6": 10, "7": 6, "8": 1}, "N": {"3": 8, "4": 12}, "O": {"2": 19, "3": 29, "4": 2}, "Si": {"4": 20}}, "structure_before_relaxing_made_from_the_r2scan_host": {"lattice_angstrom": [[11.173, -0.176, -0.069], [-0.179, 10.905, -0.076], [-0.07, -0.076, 11.481]], "positions_angstrom": {"Hf1": [9.82, 8.28, 0.69], "Hf2": [6.39, 10.63, 3.7], "Hf3": [3.21, 0.43, 2.74], "Hf4": [1.34, 8.07, 3.59], "Hf5": [1.79, 8.19, 10.33], "Hf6": [5.56, 7.29, 6.98], "Hf7": [5.02, 3.92, 2.46], "Hf8": [0.6, 6.17, 7.95], "Hf9": [10.5, 5.46, 2.31], "Hf10": [8.42, 5.91, 7.16], "Hf11": [3.77, 10.14, 5.66], "Hf12": [1.84, 3.45, 2.27], "Hf13": [9.34, 8.34, 8.86], "Hf14": [0.58, 10.73, 4.97], "Hf15": [7.4, 6.37, 3.82], "Hf16": [4.96, 10.08, 8.61], "Hf17": [9.96, 3.58, 8.81], "Hf18": [3.8, 6.68, 1.12], "Hf19": [6.39, 7.44, 10.22], "Hf20": [0.14, 4.32, 5.33], "N21": [3.0, 10.17, 9.88], "N22": [1.26, 10.11, 2.89], "N23": [10.41, 0.23, 6.31], "N24": [4.33, 10.01, 3.67], "N25": [6.77, 5.69, 5.77], "N26": [5.77, 7.52, 0.62], "N27": [3.21, 7.57, 2.92], "N28": [-0.15, 3.75, 3.24], "N29": [8.05, 8.77, 10.76], "N30": [10.16, 4.67, 6.95], "N31": [0.41, 4.94, 9.56], "N32": [5.6, 9.84, 10.6], "N33": [5.9, 3.23, 7.0], "N34": [0.13, 6.4, 4.53], "N35": [2.65, 0.86, 4.87], "N36": [6.21, 8.26, 3.45], "N37": [6.58, 3.26, 1.05], "N38": [10.32, 7.41, 7.2], "N39": [2.17, 6.42, 11.23], "N40": [5.38, 3.5, 9.83], "O41": [4.33, 7.89, 5.35], "O42": [5.39, 3.59, 4.41], "O43": [4.85, 5.0, 0.46], "O44": [5.8, 5.7, 2.91], "O45": [6.05, 0.85, 8.27], "O46": [3.55, 0.02, 7.58], "O47": [10.53, 1.79, 8.65], "O48": [4.35, 5.33, 6.32], "O49": [3.27, 4.53, 8.61], "O50": [7.12, 5.39, 10.91], "O51": [9.33, 2.32, 4.76], "O52": [8.28, 7.71, 2.04], "O53": [7.72, 0.86, 0.13], "O54": [3.26, 2.95, 6.56], "O55": [5.73, 0.74, 5.55], "O56": [3.17, 4.92, 2.18], "O57": [9.19, 3.77, 10.67], "O58": [1.89, 7.54, 8.53], "O59": [3.61, 2.39, 2.49], "O60": [2.57, 3.73, 10.94], "O61": [8.31, -0.14, 4.65], "O62": [9.6, 10.22, 8.66], "O63": [3.36, 8.66, 0.29], "O64": [2.17, 3.65, 4.31], "O65": [8.97, 2.17, 2.0], "O66": [6.62, 1.28, 2.65], "O67": [8.96, 6.23, 9.4], "O68": [0.69, 4.64, 0.92], "O69": [8.75, 5.17, 3.04], "O70": [10.76, 0.79, 3.36], "O71": [9.62, 6.13, 0.47], "O72": [10.89, 8.16, 10.39], "O73": [1.35, 1.44, 1.63], "O74": [0.79, 2.49, 5.97], "O75": [1.96, 9.22, 5.37], "O76": [1.73, 5.15, 6.59], "O77": [4.94, 7.91, 8.85], "O78": [6.12, 5.7, 8.39], "O79": [7.99, 1.48, 6.75], "O80": [5.44, 9.36, 6.83], "O81": [8.77, 7.02, 5.28], "O82": [7.54, 7.78, 7.85], "O83": [10.33, 10.18, 1.06], "O84": [6.92, 9.84, 1.54], "O85": [10.72, 8.76, 4.64], "O86": [3.07, 1.92, 9.27], "O87": [7.95, 4.03, 8.35], "O88": [1.12, 0.15, 8.35], "O89": [0.06, 7.61, 2.02], "O90": [4.17, 0.23, 1.01], "Si91": [2.61, 0.43, 8.86], "Si92": [5.66, 4.38, 5.75], "Si93": [6.31, 4.06, 8.46], "Si94": [2.3, 2.42, 5.38], "Si95": [6.02, 4.16, 11.29], "Si96": [10.72, 0.36, 7.96], "Si97": [0.38, 0.22, 2.14], "Si98": [9.03, 0.92, 5.64], "Si99": [1.39, 4.95, 10.96], "Si100": [10.34, 7.39, 5.42], "Si101": [8.78, 5.3, 10.76], "Si102": [3.14, 4.48, 7.02], "Si103": [9.96, 2.28, 3.25], "Si104": [7.15, 10.2, -0.09], "Si105": [4.07, 10.05, -0.21], "Si106": [6.72, 8.21, 1.81], "Si107": [4.5, 8.25, 3.76], "Si108": [7.47, 1.9, 1.4], "Si109": [3.61, 3.38, 9.73], "Ga110": [6.37, 1.56, 6.84]}}, "gap_in_hse06_ev": 4.3, "gap_in_r2scan_ev": 3.34, "levels": [{"charges": "0/−1", "above_valence_edge_in_hse06_ev": 1.15, "below_conduction_edge_in_hse06_ev": 3.15, "above_valence_edge_in_r2scan_ev": 0.59, "notes_on_hse06": ["Here a carrier lies mainly on the film's atoms beyond the defect's first neighbours at charge 0, in a trap that the film has anyway or that the defect made."]}, {"charges": "−1/−2", "above_valence_edge_in_hse06_ev": 4.0, "below_conduction_edge_in_hse06_ev": 0.3, "above_valence_edge_in_r2scan_ev": 3.38, "notes_on_hse06": ["Here a carrier lies mainly on the film's atoms beyond the defect's first neighbours at charge −2, in a trap that the film has anyway or that the defect made."]}, {"charges": "−2/−3", "above_valence_edge_in_hse06_ev": 3.75, "below_conduction_edge_in_hse06_ev": 0.55, "above_valence_edge_in_r2scan_ev": 3.13, "notes_on_hse06": ["Here a carrier lies mainly on the film's atoms beyond the defect's first neighbours at charge −2 and −3, in a trap that the film has anyway or that the defect made."]}, {"charges": "−1/−3", "above_valence_edge_in_hse06_ev": 3.88, "below_conduction_edge_in_hse06_ev": 0.43, "above_valence_edge_in_r2scan_ev": 3.26, "notes_on_hse06": ["Here a carrier lies mainly on the film's atoms beyond the defect's first neighbours at charge −3, in a trap that the film has anyway or that the defect made."]}], "states_in_hse06": [{"charge": "0", "unpaired_electrons": 1, "carriers": "some trapped elsewhere in the film", "lowest_of_the_charges_tried_at_fermi_levels": "below 1.15 eV", "formation_energy_in_r2scan_ev": 3.93, "bonds_of_the_added_Ga": "O at 1.83, O at 1.83, O at 1.88, N at 1.89 Å", "atoms_with_most_spin": [{"atom": "N26", "spin": 0.8, "from_the_added_atom_angstrom": 7.3, "bonds": "Si at 1.74, Hf at 2.21, Hf at 2.31 Å"}], "unpaired_electrons_tried_in_either_method": [1], "starts": {"HSE06": 3, "r²SCAN": 9}, "largest_force_ev_per_angstrom": 0.021, "relaxed_positions_of_atoms_that_moved_over_0.15_angstrom": {"Hf19": [6.53, 7.39, 10.01], "N32": [5.63, 9.64, 10.65], "N33": [5.83, 3.38, 7.07], "O45": [6.19, 0.74, 8.54], "O47": [10.7, 1.81, 8.66], "O67": [8.84, 6.32, 9.48], "O79": [8.23, 1.58, 6.89]}}, {"charge": "−1", "unpaired_electrons": 0, "lowest_of_the_charges_tried_at_fermi_levels": "above 1.15 eV and below 3.88 eV", "formation_energy_in_r2scan_ev": 4.52, "correction_included_in_hse06_ev": 0.1, "bonds_of_the_added_Ga": "O at 1.82, O at 1.82, N at 1.89, O at 1.89 Å", "unpaired_electrons_tried_in_either_method": [0], "starts": {"HSE06": 1, "r²SCAN": 8}, "largest_force_ev_per_angstrom": 0.03, "relaxed_positions_of_atoms_that_moved_over_0.15_angstrom": {"N33": [5.82, 3.39, 7.06], "O45": [6.15, 0.79, 8.51], "O55": [5.68, 0.62, 5.45], "O79": [8.21, 1.56, 6.86]}}, {"charge": "−2", "unpaired_electrons": 1, "carriers": "some trapped elsewhere in the film", "formation_energy_in_r2scan_ev": 7.91, "correction_included_in_hse06_ev": 0.37, "bonds_of_the_added_Ga": "O at 1.82, O at 1.82, O at 1.89, N at 1.89 Å", "atoms_with_most_spin": [{"atom": "Hf9", "spin": 0.39, "from_the_added_atom_angstrom": 7.4, "bonds": "O at 1.95, O at 2.10, O at 2.12, O at 2.14, N at 2.15 Å"}, {"atom": "Hf4", "spin": 0.11, "from_the_added_atom_angstrom": 7.4, "bonds": "O at 2.08, N at 2.09, N at 2.17, O at 2.26, N at 2.27, O at 2.32 Å"}], "other_minima": [{"uncorrected_energy_over_this_in_hse06_ev": 0.16, "unpaired_electrons": 1}], "unpaired_electrons_tried_in_either_method": [1], "starts": {"HSE06": 2, "r²SCAN": 13}, "largest_force_ev_per_angstrom": 0.03, "relaxed_positions_of_atoms_that_moved_over_0.15_angstrom": {"Hf4": [1.29, 7.94, 3.66], "Hf8": [0.6, 6.28, 7.74], "Hf9": [10.57, 5.33, 2.04], "Hf13": [9.27, 8.47, 8.96], "Hf20": [0.21, 4.51, 5.2], "N31": [0.45, 5.0, 9.4], "N33": [5.85, 3.41, 7.05], "N34": [0.38, 6.66, 5.17], "N38": [10.24, 7.57, 7.33], "O44": [6.07, 5.6, 2.87], "O45": [6.1, 0.79, 8.5], "O55": [5.65, 0.63, 5.44], "O68": [0.71, 4.51, 0.75], "O69": [9.05, 5.29, 3.27], "O74": [0.75, 2.65, 5.93], "O79": [8.18, 1.5, 6.85], "O81": [8.8, 7.15, 5.36], "O82": [7.47, 7.88, 7.97], "O89": [-0.08, 7.56, 2.14], "Si99": [1.41, 4.93, 10.82], "Si100": [10.34, 7.59, 5.6]}}, {"charge": "−3", "unpaired_electrons": 0, "carriers": "some trapped elsewhere in the film", "lowest_of_the_charges_tried_at_fermi_levels": "above 3.88 eV", "formation_energy_in_r2scan_ev": 11.04, "correction_included_in_hse06_ev": 0.88, "bonds_of_the_added_Ga": "O at 1.82, O at 1.83, O at 1.88, N at 1.89 Å", "trapped_pairs": [{"what": "a pair of electrons", "mainly_on": [{"atom": "Hf9", "share": 0.29, "from_the_added_atom_angstrom": 7.4, "bonds": "O at 1.97, N at 2.14, O at 2.14, O at 2.14, O at 2.16 Å"}, {"atom": "Hf4", "share": 0.15, "from_the_added_atom_angstrom": 7.5, "bonds": "O at 2.05, N at 2.11, N at 2.15, O at 2.34, N at 2.38, O at 2.40 Å"}, {"atom": "Hf20", "share": 0.14, "from_the_added_atom_angstrom": 6.1, "bonds": "O at 2.12, N at 2.16, O at 2.23, N at 2.24, O at 2.29, N at 2.34, O at 2.75 Å"}]}], "other_minima": [{"uncorrected_energy_over_this_in_hse06_ev": 0.53, "unpaired_electrons": 2}, {"uncorrected_energy_over_this_in_hse06_ev": 0.92, "unpaired_electrons": 0, "carriers": "on or beside the defect"}], "unpaired_electrons_tried_in_either_method": [0, 2], "starts": {"HSE06": 3, "r²SCAN": 21}, "largest_force_ev_per_angstrom": 0.015, "relaxed_positions_of_atoms_that_moved_over_0.15_angstrom": {"Hf4": [1.23, 7.81, 3.66], "Hf8": [0.59, 6.35, 7.67], "Hf9": [10.61, 5.29, 2.05], "Hf10": [8.46, 6.06, 7.22], "Hf13": [9.25, 8.52, 9.0], "Hf15": [7.62, 6.42, 3.88], "Hf17": [10.05, 3.68, 8.64], "Hf20": [0.25, 4.67, 5.04], "N28": [-0.12, 3.62, 3.1], "N30": [10.11, 4.85, 6.87], "N31": [0.49, 5.02, 9.36], "N33": [5.86, 3.4, 7.05], "N34": [0.43, 6.8, 5.38], "N38": [10.22, 7.66, 7.38], "O44": [6.29, 5.49, 2.84], "O45": [6.1, 0.78, 8.49], "O47": [10.67, 1.89, 8.54], "O51": [9.2, 2.17, 4.61], "O55": [5.65, 0.63, 5.43], "O57": [9.3, 3.84, 10.54], "O61": [8.26, -0.28, 4.78], "O62": [9.59, 10.37, 8.68], "O68": [0.75, 4.53, 0.72], "O69": [9.27, 5.36, 3.5], "O74": [0.67, 2.75, 5.84], "O79": [8.19, 1.47, 6.84], "O81": [8.77, 7.24, 5.43], "O82": [7.43, 7.92, 8.04], "O85": [10.63, 8.83, 4.54], "O89": [-0.07, 7.57, 2.1], "Si94": [2.18, 2.5, 5.34], "Si99": [1.43, 4.94, 10.78], "Si100": [10.32, 7.69, 5.66]}}]}